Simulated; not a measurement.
{"material": "Ni₂P on AlN(10-10)", "family": "contacts to nitride semiconductors", "design": {"semiconductor": "AlN", "face": "(10-10)", "contact": "Ni2P"}, "name": "Ni₂P on AlN(10-10)", "semiconductor": "AlN", "semiconductor_face": "(10-10)", "contact": "Ni2P", "contact_structure": "relaxed from COD 1537576", "contact_space_group": "P-62m", "spin": "none, so any magnetic order is left out", "terminating_element": null, "segregated_element": null, "method": "Periodic cells of alternating semiconductor and contact, each with two interfaces and its own orientation of the contact, which takes the strain. The learned potential PET-MAD chose each cell's endings and arrangement. Our DFT code then relaxed all but the semiconductor's middle in r²SCAN (PAW, 480 eV). A barrier joins r²SCAN's Fermi level to the bulk's HSE06 band edges through the electrostatic potential in that middle, with spin–orbit coupling in the valence edge. It and the interface energy are means of the cell's two interfaces. The interface energy is against the bulk semiconductor and the strained contact, whose strain energy is the learned potential's, at the chemical potentials given, which are in the middle of any range that is left free, and against the pure element for any added atoms. That with no reservoir has each cell at the potentials that favour it least, of those that the two crystals allow. A relaxation has settled once its forces are under 0.12 eV/Å and the next step promises under 0.03 eV, or once they are under 0.35 eV/Å and two steps have gained under 0.03 eV.", "check_against_measurements": {"summary": "This method failed its comparison with measurements on such contacts. Against published electron barriers of 13 contacts on GaN and AlN, it was 1.16 eV off (root mean square), though studies of n-type and p-type layers differ by more than that among themselves. Within one study, the difference between two contacts was 1.00 eV off, which is worse than the 0.42 eV of predicting none. AlGaN₂, BN, most compounds and interface energies are unchecked. That comparison came before the search was made to favour stoichiometric faces, and a rerun of most of its cases was still worse than predicting none. The calculated gaps of GaN and AlN are 3.15 and 5.61 eV, against a measured 3.43 (Liu et al., MRS Proceedings) and 6.02 (Physical Review B 82, 075208, 2010). So these values are this method's, and aren't known to be a real contact's.", "properties": {}}, "notes": ["every interface is clean and at 0 K; the search lets the outer 3 to 4 Å of each crystal mix, which for a reactive metal can take up most or all of the contact, as that may be only 11 Å thick", "the search is short and can miss the lowest arrangement, and the barriers have no image lowering or band bending", "the k-mesh is shifted to leave out the zone's centre, so states at a band's very edge aren't sampled; a negative barrier means that the Fermi level lies in the band, and its size is rough", "VASP supplied the band edges' small steps from the k-mesh to the true extrema, and the spin–orbit shift", "in choosing the cells, any more or less N than a stoichiometric face has was priced at whichever end of the semiconductor's range of chemical potentials favours it least"], "electron_barrier_eV": 2.73, "hole_barrier_eV": 2.88, "hse06_band_gap_eV": 5.61, "interface_energy_J_per_m2": 1.99, "interface_energy_with_no_reservoir_J_per_m2": 2.1, "values_are": "means over the cells", "cells_without_a_result": 0, "barrier_standard_error_eV": 0.14, "barrier_standard_error_is": "from the 0.27 eV by which such a contact's cells usually scatter", "chemical_potentials_against_the_elements_eV": {"Al": -1.63, "N": -1.63, "Ni": -0.37, "P": -0.74}, "cells": [{"contact_face": "(0001)", "contact_strains_percent": [6.9, -1.2], "area_angstrom2": 30.9, "formula": "Al36N36Ni26P14", "electron_barrier_eV": 2.72, "hole_barrier_eV": 2.89, "interface_energy_J_per_m2": 1.82, "rough_electron_barriers_at_the_semiconductors_upper_and_lower_faces_from_the_field_in_its_middle_eV": [2.61, 2.83], "k_mesh": [6, 6, 1], "largest_force_eV_per_angstrom": 0.085, "relaxation_settled": true, "thickest_mixed_layer_angstrom": 0.0, "contact_atoms": 40, "contact_atoms_over_3.6_angstrom_from_the_semiconductors": 29, "structure_from_the_learned_potential": {"lattice_angstrom": [[3.106, 4.974, 0.0], [-3.106, 4.974, 0.0], [-1.461, 2.359, 39.284]], "species": ["P", "P", "Ni", "Ni", "Ni", "Ni", "Ni", "Ni", "P", "Ni", "Ni", "P", "Ni", "P", "Al", "N", "Al", "N", "Al", "N", "N", "Al", "N", "Al", "Al", "N", "N", "N", "Al", "Al", "Al", "N", "Al", "N", "Al", "N", "Al", "N", "Al", "N", "Al", "N", "Al", "N", "Al", "N", "Al", "N", "Al", "N", "Al", "N", "Al", "N", "Al", "N", "Al", "N", "Al", "N", "Al", "N", "Al", "N", "Al", "N", "Al", "N", "Al", "N", "Al", "Al", "N", "N", "Al", "N", "Al", "N", "N", "Al", "N", "Al", "N", "Al", "Al", "N", "P", "Ni", "Ni", "P", "Ni", "P", "Ni", "Ni", "Ni", "Ni", "Ni", "P", "P", "P", "Ni", "Ni", "Ni", "Ni", "P", "Ni", "P", "Ni", "P", "Ni", "Ni", "Ni"], "cartesian_positions_angstrom": [[0.329, 5.925, -16.617], [0.372, 2.635, -16.412], [-0.528, 7.976, -16.649], [2.626, 5.615, -16.521], [-1.096, 4.249, -16.519], [1.239, 7.206, -15.031], [-1.496, 6.284, -14.988], [1.084, 4.286, -14.967], [0.273, 9.214, -14.888], [-1.029, 4.216, -13.678], [2.594, 5.728, -13.521], [0.316, 5.909, -13.43], [-0.537, 7.979, -13.144], [0.289, 2.654, -12.867], [-0.019, 9.935, -11.221], [0.035, 3.099, -11.174], [-0.001, 5.02, -11.185], [-0.024, 8.081, -11.179], [1.521, 7.467, -10.342], [-1.565, 5.573, -10.335], [1.553, 5.585, -10.31], [-1.511, 7.461, -10.271], [-1.552, 3.084, -8.546], [-1.559, 4.977, -8.51], [1.554, 4.984, -8.501], [1.551, 3.087, -8.507], [-0.005, 5.574, -7.631], [-0.0, 0.6, -7.626], [0.005, 7.474, -7.616], [-0.005, 2.498, -7.618], [-0.001, 4.987, -5.823], [-0.002, 3.088, -5.836], [0.001, 0.013, -5.821], [0.002, 8.062, -5.834], [-1.553, 2.501, -4.931], [1.553, 5.576, -4.931], [1.553, 2.501, -4.931], [-1.553, 5.576, -4.931], [1.553, 4.988, -3.138], [1.553, 3.089, -3.138], [-1.553, 4.988, -3.138], [-1.553, 3.089, -3.138], [0.0, 2.501, -2.242], [0.0, 0.602, -2.242], [0.0, 7.475, -2.242], [0.0, 5.576, -2.242], [0.0, 0.014, -0.448], [0.0, 8.062, -0.448], [0.0, 4.988, -0.448], [0.0, 3.089, -0.448], [1.553, 2.501, 0.448], [-1.553, 5.576, 0.448], [-1.553, 2.501, 0.448], [1.553, 5.576, 0.448], [-1.553, 4.988, 2.242], [-1.553, 3.089, 2.242], [1.553, 4.988, 2.242], [1.553, 3.089, 2.242], [0.0, 7.475, 3.138], [0.0, 5.576, 3.138], [0.0, 2.501, 3.138], [0.0, 0.602, 3.138], [0.0, 4.988, 4.931], [0.0, 3.089, 4.931], [0.0, 0.014, 4.931], [0.0, 8.062, 4.931], [-1.551, 2.499, 5.816], [1.554, 5.575, 5.842], [1.552, 2.502, 5.819], [-1.555, 5.578, 5.837], [-1.557, 4.983, 7.617], [1.558, 4.99, 7.628], [-1.547, 3.084, 7.618], [1.551, 3.092, 7.624], [0.004, 7.469, 8.48], [-0.011, 5.57, 8.529], [0.001, 2.495, 8.502], [0.011, 0.602, 8.557], [0.023, 8.073, 10.27], [0.021, 4.977, 10.304], [-0.006, 3.084, 10.329], [-0.016, 9.955, 10.355], [1.536, 5.578, 11.171], [1.538, 7.424, 11.166], [-1.526, 7.523, 11.153], [-1.542, 5.604, 11.298], [-1.189, 5.033, 12.935], [1.046, 5.405, 13.135], [1.077, 8.063, 13.429], [1.976, 3.392, 13.298], [-2.872, 4.955, 14.564], [-0.971, 1.708, 14.59], [-0.692, 6.599, 14.613], [0.265, 3.535, 14.756], [1.085, 7.976, 16.133], [1.146, 5.393, 16.191], [0.516, 1.667, 16.434], [-1.12, 5.005, 16.211], [1.964, 3.315, 16.297], [-1.205, 1.691, 17.869], [-0.141, 3.74, 17.849], [-0.463, 6.645, 17.883], [-0.109, 9.578, 17.879], [1.104, 5.337, 19.529], [-1.132, 5.008, 19.513], [1.117, 7.965, 19.513], [1.995, 3.332, 19.505], [0.534, 1.696, 19.433], [-1.084, 1.698, 21.111], [-0.073, 3.697, 21.132], [-0.506, 6.676, 21.115], [-0.024, 9.624, 21.098]]}, "structure_relaxed_in_r2scan": {"lattice_angstrom": [[3.106, 4.974, 0.0], [-3.106, 4.974, 0.0], [-1.415, 2.384, 39.247]], "species": ["P", "P", "Ni", "Ni", "Ni", "Ni", "Ni", "Ni", "P", "Ni", "Ni", "P", "Ni", "P", "Al", "N", "Al", "N", "Al", "N", "N", "Al", "N", "Al", "Al", "N", "N", "N", "Al", "Al", "Al", "N", "Al", "N", "Al", "N", "Al", "N", "Al", "N", "Al", "N", "Al", "N", "Al", "N", "Al", "N", "Al", "N", "Al", "N", "Al", "N", "Al", "N", "Al", "N", "Al", "N", "Al", "N", "Al", "N", "Al", "N", "Al", "N", "Al", "N", "Al", "Al", "N", "N", "Al", "N", "Al", "N", "N", "Al", "N", "Al", "N", "Al", "Al", "N", "P", "Ni", "Ni", "P", "Ni", "P", "Ni", "Ni", "Ni", "Ni", "Ni", "P", "P", "P", "Ni", "Ni", "Ni", "Ni", "P", "Ni", "P", "Ni", "P", "Ni", "Ni", "Ni"], "cartesian_positions_angstrom": [[0.318, 5.924, -16.589], [0.339, 2.639, -16.411], [-0.547, 7.983, -16.636], [2.622, 5.609, -16.524], [-1.132, 4.269, -16.504], [1.231, 7.203, -15.023], [-1.497, 6.327, -14.958], [1.079, 4.288, -14.974], [0.244, 9.2, -14.871], [-1.034, 4.213, -13.729], [2.598, 5.723, -13.504], [0.335, 5.878, -13.41], [-0.529, 7.962, -13.129], [0.288, 2.661, -12.898], [-0.02, 9.951, -11.25], [0.041, 3.118, -11.177], [0.013, 5.034, -11.184], [-0.016, 8.096, -11.159], [1.53, 7.477, -10.354], [-1.56, 5.583, -10.33], [1.558, 5.596, -10.286], [-1.51, 7.469, -10.292], [-1.546, 3.092, -8.537], [-1.557, 4.986, -8.528], [1.558, 4.989, -8.511], [1.552, 3.09, -8.503], [-0.002, 5.577, -7.624], [0.004, 0.602, -7.618], [0.007, 7.477, -7.627], [-0.002, 2.501, -7.626], [-0.002, 4.988, -5.832], [-0.002, 3.089, -5.826], [0.002, 0.014, -5.829], [0.002, 8.062, -5.827], [-1.553, 2.501, -4.931], [1.553, 5.576, -4.931], [1.553, 2.501, -4.931], [-1.553, 5.576, -4.931], [1.553, 4.988, -3.138], [1.553, 3.089, -3.138], [-1.553, 4.988, -3.138], [-1.553, 3.089, -3.138], [0.0, 2.501, -2.242], [0.0, 0.602, -2.242], [0.0, 7.475, -2.242], [0.0, 5.576, -2.242], [0.0, 0.014, -0.448], [0.0, 8.062, -0.448], [0.0, 4.988, -0.448], [0.0, 3.089, -0.448], [1.553, 2.501, 0.448], [-1.553, 5.576, 0.448], [-1.553, 2.501, 0.448], [1.553, 5.576, 0.448], [-1.553, 4.988, 2.242], [-1.553, 3.089, 2.242], [1.553, 4.988, 2.242], [1.553, 3.089, 2.242], [0.0, 7.475, 3.138], [0.0, 5.576, 3.138], [0.0, 2.501, 3.138], [0.0, 0.602, 3.138], [0.0, 4.988, 4.931], [0.0, 3.089, 4.931], [0.0, 0.014, 4.931], [0.0, 8.062, 4.931], [-1.552, 2.497, 5.824], [1.554, 5.572, 5.836], [1.55, 2.502, 5.829], [-1.555, 5.575, 5.829], [-1.563, 4.981, 7.625], [1.552, 4.988, 7.64], [-1.554, 3.081, 7.612], [1.544, 3.089, 7.62], [-0.002, 7.468, 8.496], [-0.02, 5.568, 8.521], [-0.009, 2.495, 8.522], [0.007, 0.601, 8.548], [0.005, 8.073, 10.26], [0.01, 4.978, 10.32], [-0.019, 3.089, 10.324], [-0.028, 9.953, 10.368], [1.526, 5.589, 11.143], [1.521, 7.435, 11.207], [-1.538, 7.527, 11.169], [-1.553, 5.609, 11.289], [-1.178, 5.022, 12.946], [1.036, 5.398, 13.119], [1.061, 8.086, 13.433], [1.963, 3.39, 13.306], [-2.917, 4.936, 14.614], [-0.97, 1.723, 14.579], [-0.676, 6.6, 14.608], [0.217, 3.592, 14.78], [1.112, 7.999, 16.162], [1.184, 5.421, 16.22], [0.564, 1.695, 16.404], [-1.078, 5.016, 16.223], [2.005, 3.36, 16.277], [-1.156, 1.722, 17.86], [-0.067, 3.746, 17.867], [-0.426, 6.684, 17.891], [-0.041, 9.619, 17.887], [1.153, 5.377, 19.511], [-1.102, 5.032, 19.499], [1.156, 7.982, 19.508], [2.023, 3.358, 19.495], [0.552, 1.72, 19.433], [-1.06, 1.72, 21.098], [-0.029, 3.713, 21.092], [-0.508, 6.684, 21.091], [0.028, 9.661, 21.086]]}}, {"contact_face": "(10-10)", "contact_strains_percent": [6.9, -1.1], "area_angstrom2": 61.8, "formula": "Al72N72Ni47P26", "electron_barrier_eV": 2.61, "hole_barrier_eV": 3.0, "interface_energy_J_per_m2": 2.1, "rough_electron_barriers_at_the_semiconductors_upper_and_lower_faces_from_the_field_in_its_middle_eV": [2.66, 2.55], "k_mesh": [4, 4, 1], "largest_force_eV_per_angstrom": 0.114, "relaxation_settled": true, "thickest_mixed_layer_angstrom": 0.0, "contact_atoms": 73, "contact_atoms_over_3.6_angstrom_from_the_semiconductors": 48, "structure_from_the_learned_potential": {"lattice_angstrom": [[6.212, 0.0, 0.0], [0.0, 9.947, 0.0], [1.546, 4.033, 38.387]], "species": ["P", "P", "P", "Ni", "Ni", "Ni", "Ni", "Ni", "Ni", "P", "P", "Ni", "Ni", "P", "Ni", "P", "Ni", "Ni", "Ni", "P", "P", "N", "N", "Al", "Al", "N", "N", "Al", "Al", "Al", "N", "Al", "N", "Al", "N", "Al", "N", "N", "N", "Al", "Al", "N", "N", "Al", "Al", "N", "N", "N", "N", "Al", "Al", "Al", "Al", "Al", "N", "Al", "N", "Al", "N", "Al", "N", "Al", "N", "Al", "N", "Al", "N", "Al", "N", "Al", "N", "Al", "N", "Al", "N", "Al", "N", "Al", "N", "Al", "N", "Al", "N", "Al", "N", "Al", "N", "Al", "N", "Al", "N", "Al", "N", "Al", "N", "Al", "N", "Al", "N", "Al", "N", "Al", "N", "Al", "N", "Al", "N", "Al", "N", "Al", "N", "Al", "N", "Al", "N", "Al", "N", "Al", "N", "Al", "N", "Al", "N", "Al", "N", "Al", "N", "Al", "N", "Al", "N", "Al", "N", "Al", "Al", "Al", "Al", "N", "N", "N", "N", "Al", "N", "N", "Al", "N", "N", "Al", "Al", "N", "Al", "Al", "Al", "Al", "N", "N", "N", "N", "N", "Al", "Al", "N", "N", "Al", "Al", "P", "P", "Ni", "Ni", "Ni", "Ni", "P", "Ni", "P", "P", "Ni", "Ni", "Ni", "Ni", "Ni", "Ni", "P", "P", "P", "Ni", "Ni", "Ni", "Ni", "Ni", "Ni", "P", "P", "P", "Ni", "Ni", "Ni", "Ni", "Ni", "Ni", "P", "P", "P", "Ni", "Ni", "Ni", "Ni", "Ni", "Ni", "P", "P", "P", "Ni", "Ni", "Ni", "Ni", "Ni", "Ni"], "cartesian_positions_angstrom": [[3.507, 0.422, -16.208], [3.356, 3.816, -16.119], [3.339, 6.971, -16.079], [5.703, 0.444, -15.996], [5.645, 3.897, -15.661], [5.617, 6.877, -15.603], [1.897, 0.41, -14.755], [4.023, 2.122, -14.638], [4.027, 8.657, -14.61], [0.441, 2.1, -14.616], [0.384, 8.705, -14.585], [1.883, 3.837, -14.437], [1.88, 7.002, -14.388], [0.267, 5.406, -14.044], [5.744, 0.446, -13.573], [3.576, 0.435, -13.312], [4.322, 5.422, -13.175], [5.779, 3.408, -13.162], [5.806, 7.373, -13.08], [3.466, 3.445, -12.949], [3.459, 7.37, -12.857], [3.121, 3.107, -11.26], [3.134, 8.02, -11.254], [6.166, 9.902, -11.216], [6.155, 4.996, -11.191], [6.191, 8.039, -11.195], [6.182, 3.144, -11.19], [3.157, 5.048, -11.102], [3.114, 9.943, -11.112], [1.508, 2.494, -10.406], [1.545, 5.577, -10.38], [1.514, 7.46, -10.36], [1.53, 0.588, -10.363], [4.694, 2.483, -10.316], [4.655, 0.594, -10.265], [4.71, 7.469, -10.253], [4.672, 5.596, -10.209], [1.56, 3.076, -8.59], [1.562, 8.055, -8.567], [1.547, 4.973, -8.522], [1.543, 9.957, -8.514], [4.65, 3.072, -8.528], [4.654, 8.07, -8.497], [4.659, 9.96, -8.464], [4.664, 4.961, -8.446], [3.092, 5.568, -7.625], [3.089, 0.598, -7.624], [0.015, 5.571, -7.618], [0.008, 0.602, -7.62], [0.009, 2.497, -7.633], [3.095, 2.493, -7.629], [0.01, 7.472, -7.617], [3.098, 7.467, -7.615], [3.102, 0.012, -5.816], [3.103, 8.061, -5.836], [3.101, 4.984, -5.815], [3.103, 3.086, -5.843], [6.215, 0.014, -5.813], [6.215, 8.062, -5.838], [6.217, 4.985, -5.812], [6.214, 3.087, -5.846], [1.553, 7.475, -4.931], [1.553, 5.576, -4.931], [1.553, 2.501, -4.931], [1.553, 0.602, -4.931], [4.659, 7.475, -4.931], [4.659, 5.576, -4.931], [4.659, 2.501, -4.931], [4.659, 0.602, -4.931], [4.659, 0.014, -3.138], [4.659, 8.062, -3.138], [4.659, 4.988, -3.138], [4.659, 3.089, -3.138], [1.553, 0.014, -3.138], [1.553, 8.062, -3.138], [1.553, 4.988, -3.138], [1.553, 3.089, -3.138], [3.106, 7.475, -2.242], [3.106, 5.576, -2.242], [3.106, 2.501, -2.242], [3.106, 0.602, -2.242], [6.212, 7.475, -2.242], [6.212, 5.576, -2.242], [6.212, 2.501, -2.242], [6.212, 0.602, -2.242], [6.212, 0.014, -0.448], [6.212, 8.062, -0.448], [6.212, 4.988, -0.448], [6.212, 3.089, -0.448], [3.106, 0.014, -0.448], [3.106, 8.062, -0.448], [3.106, 4.988, -0.448], [3.106, 3.089, -0.448], [4.659, 7.475, 0.448], [4.659, 5.576, 0.448], [4.659, 2.501, 0.448], [4.659, 0.602, 0.448], [1.553, 7.475, 0.448], [1.553, 5.576, 0.448], [1.553, 2.501, 0.448], [1.553, 0.602, 0.448], [1.553, 0.014, 2.242], [1.553, 8.062, 2.242], [1.553, 4.988, 2.242], [1.553, 3.089, 2.242], [4.659, 0.014, 2.242], [4.659, 8.062, 2.242], [4.659, 4.988, 2.242], [4.659, 3.089, 2.242], [6.212, 7.475, 3.138], [6.212, 5.576, 3.138], [6.212, 2.501, 3.138], [6.212, 0.602, 3.138], [3.106, 7.475, 3.138], [3.106, 5.576, 3.138], [3.106, 2.501, 3.138], [3.106, 0.602, 3.138], [3.106, 0.014, 4.931], [3.106, 8.062, 4.931], [3.106, 4.988, 4.931], [3.106, 3.089, 4.931], [6.212, 0.014, 4.931], [6.212, 8.062, 4.931], [6.212, 4.988, 4.931], [6.212, 3.089, 4.931], [1.555, 7.476, 5.831], [1.556, 5.579, 5.837], [1.558, 2.5, 5.812], [1.555, 0.6, 5.833], [4.658, 7.474, 5.827], [4.656, 5.577, 5.833], [4.655, 2.499, 5.811], [4.656, 0.601, 5.828], [4.648, 9.951, 7.605], [4.653, 4.987, 7.611], [1.561, 9.953, 7.611], [1.563, 4.993, 7.615], [4.651, 3.088, 7.612], [1.566, 3.09, 7.616], [4.656, 8.059, 7.652], [1.562, 8.057, 7.663], [0.002, 2.479, 8.446], [6.202, 0.581, 8.482], [6.206, 5.593, 8.493], [3.109, 2.491, 8.503], [3.11, 0.589, 8.534], [3.114, 5.577, 8.554], [6.209, 7.475, 8.535], [3.118, 7.472, 8.558], [6.211, 3.123, 10.212], [0.032, 5.0, 10.242], [0.03, 9.936, 10.254], [3.06, 9.948, 10.328], [3.079, 4.992, 10.339], [3.122, 3.111, 10.341], [6.211, 8.045, 10.408], [3.127, 8.047, 10.429], [1.52, 0.689, 11.056], [4.659, 0.634, 11.109], [4.705, 2.544, 11.122], [1.521, 2.535, 11.124], [1.526, 5.567, 11.174], [4.679, 5.548, 11.234], [1.563, 7.416, 11.267], [4.678, 7.511, 11.44], [5.026, 4.828, 12.77], [5.005, 0.55, 12.805], [1.088, 4.606, 12.892], [1.032, 0.831, 12.956], [5.545, 2.718, 13.409], [5.9, 8.666, 13.586], [1.745, 2.75, 13.87], [3.547, 7.607, 14.002], [2.018, 9.202, 13.983], [1.919, 6.123, 14.2], [3.362, 1.206, 14.122], [3.413, 4.372, 14.185], [5.783, 6.177, 14.295], [0.986, 4.298, 15.377], [0.862, 1.26, 15.34], [1.098, 7.8, 15.457], [5.06, 7.859, 15.596], [4.837, 1.204, 15.733], [4.971, 4.446, 15.74], [2.884, 2.751, 16.14], [2.88, 6.056, 16.206], [2.91, 9.465, 16.076], [5.902, 2.773, 17.0], [5.987, 6.113, 16.948], [5.93, 9.513, 16.912], [1.771, 1.117, 17.325], [1.848, 4.402, 17.373], [1.951, 7.793, 17.42], [4.006, 1.124, 17.748], [4.106, 4.442, 17.726], [4.169, 7.8, 17.651], [0.374, 1.124, 19.012], [0.348, 4.453, 18.97], [0.398, 7.803, 18.977], [4.911, 2.756, 19.015], [4.966, 6.149, 18.965], [4.939, 9.445, 18.98], [2.446, 2.793, 18.971], [2.529, 6.122, 18.945], [2.446, 9.425, 19.002], [4.027, 1.104, 20.29], [4.145, 4.464, 20.227], [4.065, 7.82, 20.243], [1.769, 1.058, 20.699], [1.928, 4.47, 20.473], [1.803, 7.857, 20.663], [5.933, 2.677, 21.041], [5.948, 6.226, 21.006], [5.973, 9.443, 21.037], [2.795, 2.741, 21.747], [2.86, 6.184, 21.725], [2.934, 9.443, 21.962]]}, "structure_relaxed_in_r2scan": {"lattice_angstrom": [[6.212, 0.0, 0.0], [0.0, 9.947, 0.0], [1.55, 4.003, 38.321]], "species": ["P", "P", "P", "Ni", "Ni", "Ni", "Ni", "Ni", "Ni", "P", "P", "Ni", "Ni", "P", "Ni", "P", "Ni", "Ni", "Ni", "P", "P", "N", "N", "Al", "Al", "N", "N", "Al", "Al", "Al", "N", "Al", "N", "Al", "N", "Al", "N", "N", "N", "Al", "Al", "N", "N", "Al", "Al", "N", "N", "N", "N", "Al", "Al", "Al", "Al", "Al", "N", "Al", "N", "Al", "N", "Al", "N", "Al", "N", "Al", "N", "Al", "N", "Al", "N", "Al", "N", "Al", "N", "Al", "N", "Al", "N", "Al", "N", "Al", "N", "Al", "N", "Al", "N", "Al", "N", "Al", "N", "Al", "N", "Al", "N", "Al", "N", "Al", "N", "Al", "N", "Al", "N", "Al", "N", "Al", "N", "Al", "N", "Al", "N", "Al", "N", "Al", "N", "Al", "N", "Al", "N", "Al", "N", "Al", "N", "Al", "N", "Al", "N", "Al", "N", "Al", "N", "Al", "N", "Al", "N", "Al", "Al", "Al", "Al", "N", "N", "N", "N", "Al", "N", "N", "Al", "N", "N", "Al", "Al", "N", "Al", "Al", "Al", "Al", "N", "N", "N", "N", "N", "Al", "Al", "N", "N", "Al", "Al", "P", "P", "Ni", "Ni", "Ni", "Ni", "P", "Ni", "P", "P", "Ni", "Ni", "Ni", "Ni", "Ni", "Ni", "P", "P", "P", "Ni", "Ni", "Ni", "Ni", "Ni", "Ni", "P", "P", "P", "Ni", "Ni", "Ni", "Ni", "Ni", "Ni", "P", "P", "P", "Ni", "Ni", "Ni", "Ni", "Ni", "Ni", "P", "P", "P", "Ni", "Ni", "Ni", "Ni", "Ni", "Ni"], "cartesian_positions_angstrom": [[3.423, 0.401, -16.199], [3.359, 3.859, -16.105], [3.368, 6.983, -16.06], [5.64, 0.432, -15.974], [5.641, 3.937, -15.646], [5.649, 6.899, -15.622], [1.84, 0.402, -14.71], [3.953, 2.147, -14.663], [4.061, 8.65, -14.571], [0.374, 2.109, -14.676], [0.295, 8.726, -14.525], [1.857, 3.75, -14.462], [1.884, 7.129, -14.417], [0.363, 5.398, -14.045], [5.703, 0.536, -13.554], [3.549, 0.464, -13.314], [4.388, 5.387, -13.12], [5.767, 3.366, -13.154], [5.873, 7.258, -13.04], [3.457, 3.472, -12.961], [3.474, 7.32, -12.866], [3.122, 3.134, -11.252], [3.148, 8.025, -11.254], [6.162, 9.931, -11.271], [6.149, 5.026, -11.226], [6.195, 8.072, -11.178], [6.182, 3.17, -11.165], [3.163, 5.076, -11.12], [3.112, 9.954, -11.127], [1.51, 2.506, -10.424], [1.547, 5.597, -10.369], [1.519, 7.478, -10.382], [1.527, 0.602, -10.352], [4.692, 2.496, -10.33], [4.652, 0.609, -10.255], [4.716, 7.483, -10.272], [4.675, 5.616, -10.19], [1.562, 3.083, -8.578], [1.566, 8.062, -8.558], [1.548, 4.982, -8.55], [1.54, 9.966, -8.54], [4.65, 3.081, -8.515], [4.656, 8.08, -8.49], [4.661, 9.97, -8.484], [4.666, 4.97, -8.461], [3.091, 5.572, -7.618], [3.088, 0.602, -7.619], [0.019, 5.576, -7.611], [0.01, 0.607, -7.613], [0.01, 2.504, -7.644], [3.095, 2.498, -7.638], [0.013, 7.478, -7.63], [3.101, 7.474, -7.627], [3.101, 0.014, -5.831], [3.103, 8.062, -5.828], [3.1, 4.985, -5.829], [3.102, 3.087, -5.833], [6.215, 0.016, -5.827], [6.216, 8.063, -5.831], [6.218, 4.986, -5.825], [6.215, 3.089, -5.837], [1.553, 7.475, -4.931], [1.553, 5.576, -4.931], [1.553, 2.501, -4.931], [1.553, 0.602, -4.931], [4.659, 7.475, -4.931], [4.659, 5.576, -4.931], [4.659, 2.501, -4.931], [4.659, 0.602, -4.931], [4.659, 0.014, -3.138], [4.659, 8.062, -3.138], [4.659, 4.988, -3.138], [4.659, 3.089, -3.138], [1.553, 0.014, -3.138], [1.553, 8.062, -3.138], [1.553, 4.988, -3.138], [1.553, 3.089, -3.138], [3.106, 7.475, -2.242], [3.106, 5.576, -2.242], [3.106, 2.501, -2.242], [3.106, 0.602, -2.242], [6.212, 7.475, -2.242], [6.212, 5.576, -2.242], [6.212, 2.501, -2.242], [6.212, 0.602, -2.242], [6.212, 0.014, -0.448], [6.212, 8.062, -0.448], [6.212, 4.988, -0.448], [6.212, 3.089, -0.448], [3.106, 0.014, -0.448], [3.106, 8.062, -0.448], [3.106, 4.988, -0.448], [3.106, 3.089, -0.448], [4.659, 7.475, 0.448], [4.659, 5.576, 0.448], [4.659, 2.501, 0.448], [4.659, 0.602, 0.448], [1.553, 7.475, 0.448], [1.553, 5.576, 0.448], [1.553, 2.501, 0.448], [1.553, 0.602, 0.448], [1.553, 0.014, 2.242], [1.553, 8.062, 2.242], [1.553, 4.988, 2.242], [1.553, 3.089, 2.242], [4.659, 0.014, 2.242], [4.659, 8.062, 2.242], [4.659, 4.988, 2.242], [4.659, 3.089, 2.242], [6.212, 7.475, 3.138], [6.212, 5.576, 3.138], [6.212, 2.501, 3.138], [6.212, 0.602, 3.138], [3.106, 7.475, 3.138], [3.106, 5.576, 3.138], [3.106, 2.501, 3.138], [3.106, 0.602, 3.138], [3.106, 0.014, 4.931], [3.106, 8.062, 4.931], [3.106, 4.988, 4.931], [3.106, 3.089, 4.931], [6.212, 0.014, 4.931], [6.212, 8.062, 4.931], [6.212, 4.988, 4.931], [6.212, 3.089, 4.931], [1.555, 7.478, 5.849], [1.556, 5.579, 5.831], [1.558, 2.502, 5.827], [1.555, 0.601, 5.825], [4.658, 7.475, 5.844], [4.656, 5.578, 5.825], [4.654, 2.499, 5.824], [4.656, 0.601, 5.818], [4.648, 9.957, 7.612], [4.652, 4.995, 7.621], [1.561, 9.961, 7.622], [1.562, 5.003, 7.631], [4.648, 3.093, 7.607], [1.566, 3.097, 7.613], [4.654, 8.063, 7.647], [1.561, 8.062, 7.66], [0.001, 2.487, 8.466], [6.2, 0.59, 8.472], [6.203, 5.604, 8.487], [3.108, 2.501, 8.531], [3.114, 0.6, 8.521], [3.118, 5.587, 8.546], [6.206, 7.487, 8.562], [3.118, 7.483, 8.586], [6.204, 3.144, 10.203], [0.027, 5.018, 10.257], [0.026, 9.951, 10.268], [3.06, 9.967, 10.338], [3.081, 5.008, 10.357], [3.12, 3.132, 10.338], [6.205, 8.062, 10.403], [3.124, 8.07, 10.423], [1.521, 0.728, 11.015], [4.66, 0.66, 11.099], [4.705, 2.565, 11.141], [1.511, 2.564, 11.15], [1.527, 5.595, 11.144], [4.681, 5.571, 11.233], [1.563, 7.437, 11.285], [4.669, 7.527, 11.485], [5.039, 4.848, 12.792], [5.014, 0.585, 12.816], [1.105, 4.598, 12.872], [1.039, 0.832, 12.945], [5.562, 2.734, 13.364], [5.929, 8.694, 13.566], [1.722, 2.742, 13.886], [3.603, 7.652, 13.971], [2.015, 9.186, 13.963], [1.982, 6.14, 14.141], [3.344, 1.183, 14.126], [3.387, 4.32, 14.151], [5.88, 6.268, 14.199], [0.953, 4.337, 15.36], [0.866, 1.208, 15.33], [1.114, 7.793, 15.468], [5.089, 7.835, 15.596], [4.842, 1.158, 15.706], [4.944, 4.438, 15.697], [2.864, 2.746, 16.124], [2.91, 6.06, 16.151], [2.954, 9.419, 16.048], [5.893, 2.752, 16.963], [5.965, 6.094, 16.926], [5.954, 9.484, 16.918], [1.774, 1.085, 17.309], [1.825, 4.419, 17.35], [1.926, 7.772, 17.431], [4.01, 1.103, 17.708], [4.085, 4.414, 17.688], [4.156, 7.782, 17.627], [0.329, 1.101, 18.972], [0.29, 4.433, 18.923], [0.341, 7.77, 18.96], [4.879, 2.734, 18.973], [4.903, 6.119, 18.936], [4.903, 9.427, 18.948], [2.408, 2.765, 18.901], [2.478, 6.105, 18.914], [2.429, 9.408, 18.977], [4.034, 1.091, 20.247], [4.089, 4.421, 20.169], [4.062, 7.798, 20.203], [1.792, 1.063, 20.632], [1.873, 4.417, 20.424], [1.804, 7.826, 20.616], [5.934, 2.679, 20.988], [5.909, 6.172, 20.977], [6.013, 9.426, 20.963], [2.816, 2.728, 21.733], [2.856, 6.13, 21.654], [3.042, 9.426, 21.934]]}}, {"contact_face": "(10-10)", "contact_strains_percent": [7.0, -1.1], "area_angstrom2": 61.8, "formula": "Al72N72Ni60P30", "electron_barrier_eV": 2.8, "hole_barrier_eV": 2.81, "interface_energy_J_per_m2": 2.01, "k_mesh": [4, 4, 1], "largest_force_eV_per_angstrom": 0.116, "relaxation_settled": true, "thickest_mixed_layer_angstrom": 0.0, "contact_atoms": 90, "contact_atoms_over_3.6_angstrom_from_the_semiconductors": 68, "structure_from_the_learned_potential": {"lattice_angstrom": [[3.106, 4.974, 0.0], [-9.318, 4.974, 0.0], [3.099, -0.008, 41.196]], "species": ["P", "P", "P", "Ni", "Ni", "Ni", "Ni", "Ni", "Ni", "P", "P", "P", "Ni", "Ni", "Ni", "Ni", "Ni", "P", "Ni", "P", "Ni", "Ni", "Ni", "P", "Al", "N", "N", "N", "Al", "Al", "N", "Al", "Al", "N", "Al", "Al", "N", "N", "N", "Al", "N", "N", "Al", "N", "Al", "Al", "Al", "N", "N", "N", "N", "Al", "Al", "N", "Al", "Al", "Al", "N", "Al", "N", "Al", "N", "Al", "N", "Al", "N", "Al", "N", "Al", "N", "Al", "N", "Al", "N", "Al", "N", "Al", "N", "Al", "N", "Al", "N", "Al", "N", "Al", "N", "Al", "N", "Al", "N", "Al", "N", "Al", "N", "Al", "N", "Al", "N", "Al", "N", "Al", "N", "Al", "N", "Al", "N", "Al", "N", "Al", "N", "Al", "N", "Al", "N", "Al", "N", "Al", "N", "Al", "N", "Al", "N", "Al", "N", "Al", "N", "Al", "N", "Al", "N", "Al", "N", "Al", "N", "Al", "N", "Al", "Al", "N", "Al", "Al", "N", "N", "N", "N", "Al", "Al", "Al", "Al", "N", "N", "N", "Al", "N", "N", "N", "Al", "Al", "N", "Al", "Al", "N", "Al", "Al", "N", "N", "N", "Al", "P", "Ni", "Ni", "Ni", "P", "Ni", "P", "Ni", "Ni", "Ni", "Ni", "Ni", "P", "P", "P", "Ni", "Ni", "Ni", "Ni", "Ni", "Ni", "P", "P", "P", "Ni", "Ni", "Ni", "Ni", "Ni", "Ni", "Ni", "Ni", "Ni", "P", "P", "P", "Ni", "Ni", "Ni", "P", "P", "P", "Ni", "Ni", "Ni", "Ni", "Ni", "Ni", "P", "P", "P", "Ni", "Ni", "Ni", "Ni", "Ni", "Ni", "Ni", "Ni", "Ni", "P", "P", "P", "Ni", "Ni", "Ni"], "cartesian_positions_angstrom": [[-8.696, 4.936, -16.546], [-2.495, 1.775, -16.558], [-5.342, 3.394, -16.452], [-6.424, 5.325, -16.455], [-2.976, 4.097, -16.245], [-0.13, 2.313, -16.333], [1.745, 5.025, -15.347], [-1.449, 6.616, -15.265], [-4.288, 8.319, -15.203], [-0.744, 4.18, -14.882], [-3.723, 6.123, -14.686], [-7.406, 7.871, -14.51], [-8.282, 5.849, -14.591], [-2.022, 2.459, -14.55], [-4.766, 4.137, -14.393], [-5.826, 6.43, -14.298], [-2.458, 4.734, -13.632], [-6.779, 4.596, -13.487], [0.025, 5.612, -13.442], [-0.826, 0.873, -13.329], [0.072, 2.983, -13.182], [-5.897, 8.78, -13.152], [-2.731, 7.276, -13.019], [-3.566, 2.762, -12.91], [-3.072, 5.105, -11.235], [-3.155, 3.138, -11.236], [-6.194, 8.144, -11.229], [0.003, 3.086, -11.183], [-0.004, 4.934, -11.146], [-6.244, 4.85, -11.149], [-3.074, 7.954, -11.134], [3.083, 5.007, -11.06], [-7.731, 7.489, -10.388], [-4.684, 5.549, -10.381], [-4.693, 7.449, -10.377], [-1.546, 2.513, -10.339], [-7.745, 5.598, -10.319], [-1.535, 5.561, -10.268], [1.514, 5.61, -10.263], [-1.559, 7.443, -10.243], [-4.662, 8.049, -8.552], [1.557, 3.084, -8.55], [-4.657, 4.991, -8.523], [-1.567, 3.081, -8.535], [-7.762, 4.979, -8.506], [-1.555, 4.969, -8.475], [1.541, 4.976, -8.476], [-4.645, 3.096, -8.495], [-6.209, 5.571, -7.633], [-3.113, 5.581, -7.629], [0.002, 0.597, -7.626], [0.006, 2.496, -7.638], [-6.213, 7.474, -7.634], [-0.007, 5.571, -7.601], [-3.115, 7.48, -7.622], [-3.101, 2.495, -7.601], [-3.109, 4.991, -5.821], [-3.103, 3.094, -5.824], [-0.0, 4.979, -5.81], [-0.001, 3.081, -5.84], [-6.21, 4.988, -5.825], [-3.108, 8.063, -5.832], [0.002, 0.011, -5.822], [-6.212, 8.059, -5.838], [-4.659, 2.501, -4.931], [-1.553, 5.576, -4.931], [-1.553, 2.501, -4.931], [1.553, 5.576, -4.931], [-4.659, 7.475, -4.931], [-4.659, 5.576, -4.931], [1.553, 2.501, -4.931], [-7.765, 5.576, -4.931], [-1.553, 4.988, -3.138], [-1.553, 3.089, -3.138], [1.553, 4.988, -3.138], [1.553, 3.089, -3.138], [-4.659, 4.988, -3.138], [-4.659, 3.089, -3.138], [-7.765, 4.988, -3.138], [-4.659, 8.062, -3.138], [-3.106, 2.501, -2.242], [0.0, 5.576, -2.242], [0.0, 2.501, -2.242], [0.0, 0.602, -2.242], [-3.106, 7.475, -2.242], [-3.106, 5.576, -2.242], [-6.212, 7.475, -2.242], [-6.212, 5.576, -2.242], [0.0, 4.988, -0.448], [0.0, 3.089, -0.448], [0.0, 0.014, -0.448], [-6.212, 8.062, -0.448], [-3.106, 4.988, -0.448], [-3.106, 3.089, -0.448], [-6.212, 4.988, -0.448], [-3.106, 8.062, -0.448], [-1.553, 2.501, 0.448], [1.553, 5.576, 0.448], [1.553, 2.501, 0.448], [-7.765, 5.576, 0.448], [-4.659, 2.501, 0.448], [-1.553, 5.576, 0.448], [-4.659, 7.475, 0.448], [-4.659, 5.576, 0.448], [1.553, 4.988, 2.242], [1.553, 3.089, 2.242], [-7.765, 4.988, 2.242], [-4.659, 8.062, 2.242], [-1.553, 4.988, 2.242], [-1.553, 3.089, 2.242], [-4.659, 4.988, 2.242], [-4.659, 3.089, 2.242], [0.0, 2.501, 3.138], [0.0, 0.602, 3.138], [-6.212, 7.475, 3.138], [-6.212, 5.576, 3.138], [-3.106, 2.501, 3.138], [0.0, 5.576, 3.138], [-3.106, 7.475, 3.138], [-3.106, 5.576, 3.138], [0.0, 0.014, 4.931], [-6.212, 8.062, 4.931], [-6.212, 4.988, 4.931], [-3.106, 8.062, 4.931], [0.0, 4.988, 4.931], [0.0, 3.089, 4.931], [-3.106, 4.988, 4.931], [-3.106, 3.089, 4.931], [1.553, 2.493, 5.81], [-7.766, 5.569, 5.84], [-4.657, 7.473, 5.822], [-4.659, 5.573, 5.838], [-1.556, 2.505, 5.821], [1.555, 5.581, 5.824], [-4.657, 2.503, 5.825], [-1.555, 5.577, 5.833], [1.56, 4.984, 7.601], [-1.56, 4.995, 7.622], [1.548, 3.087, 7.601], [-4.659, 4.99, 7.635], [-7.757, 4.984, 7.638], [-4.654, 8.059, 7.626], [-1.557, 3.096, 7.628], [-4.653, 3.086, 7.633], [0.016, 5.586, 8.496], [-6.221, 7.466, 8.477], [0.001, 2.486, 8.476], [-3.1, 7.468, 8.507], [-3.101, 2.508, 8.524], [-0.011, 0.598, 8.535], [-3.107, 5.565, 8.551], [-6.206, 5.574, 8.549], [-0.002, 4.96, 10.244], [-6.247, 8.101, 10.263], [0.022, 3.078, 10.269], [-3.081, 8.089, 10.319], [-6.202, 9.978, 10.339], [-3.137, 4.966, 10.377], [-3.127, 3.066, 10.382], [-6.174, 5.007, 10.388], [-4.677, 7.498, 11.059], [-1.518, 5.47, 11.136], [-1.581, 7.342, 11.15], [-7.764, 7.424, 11.146], [-7.758, 5.575, 11.185], [-4.638, 5.662, 11.228], [1.508, 5.63, 11.238], [-1.516, 2.622, 11.235], [1.093, 5.248, 12.91], [-1.175, 4.791, 13.02], [-4.335, 6.305, 13.152], [-7.692, 5.474, 13.183], [-5.485, 8.338, 13.329], [1.579, 3.126, 13.441], [-2.124, 7.077, 13.492], [-0.9, 2.25, 13.63], [-4.27, 3.943, 14.28], [-0.103, 6.624, 14.388], [2.638, 4.947, 14.549], [-3.623, 8.346, 14.591], [-5.846, 5.388, 14.502], [-2.169, 3.634, 14.685], [0.812, 1.692, 14.88], [-2.742, 5.829, 15.207], [0.107, 4.13, 15.268], [-6.021, 7.511, 15.346], [-7.908, 4.787, 16.344], [-1.426, 1.608, 16.244], [-4.874, 2.841, 16.445], [-0.688, 5.881, 16.448], [2.159, 4.26, 16.557], [-4.041, 7.422, 16.543], [1.082, 2.376, 16.897], [-5.225, 5.521, 16.689], [-1.944, 4.084, 16.855], [-0.163, 0.456, 18.224], [-6.457, 3.717, 18.21], [-3.127, 2.091, 18.162], [-5.903, 7.788, 18.126], [-2.953, 6.142, 18.145], [0.346, 4.541, 18.225], [-7.098, 5.846, 18.142], [-4.022, 4.146, 18.049], [-0.863, 2.607, 18.181], [1.082, 2.359, 19.408], [-5.179, 5.61, 19.375], [-2.084, 4.069, 19.41], [2.17, 4.201, 19.794], [-4.083, 7.45, 19.798], [-0.963, 5.898, 19.75], [-7.656, 4.95, 20.189], [-4.573, 3.255, 20.102], [-1.404, 1.715, 20.201], [-6.105, 7.435, 21.008], [-3.024, 5.74, 21.093], [0.144, 4.197, 20.998], [0.618, 1.713, 21.402], [-5.636, 4.96, 21.393], [-2.517, 3.409, 21.442], [2.633, 4.845, 21.787], [-3.631, 8.096, 21.818], [-0.531, 6.552, 21.784], [1.393, 2.938, 22.974], [-4.911, 6.2, 22.984], [-1.575, 4.573, 23.03], [-7.461, 5.297, 23.079], [-4.509, 3.65, 23.045], [-1.21, 2.051, 22.975], [-5.548, 8.329, 23.055], [-2.472, 6.628, 23.142], [0.688, 5.089, 23.015], [2.63, 4.86, 24.298], [-3.672, 8.002, 24.503], [-0.398, 6.565, 24.339]]}, "structure_relaxed_in_r2scan": {"lattice_angstrom": [[3.106, 4.974, 0.0], [-9.318, 4.974, 0.0], [3.105, -0.05, 41.148]], "species": ["P", "P", "P", "Ni", "Ni", "Ni", "Ni", "Ni", "Ni", "P", "P", "P", "Ni", "Ni", "Ni", "Ni", "Ni", "P", "Ni", "P", "Ni", "Ni", "Ni", "P", "Al", "N", "N", "N", "Al", "Al", "N", "Al", "Al", "N", "Al", "Al", "N", "N", "N", "Al", "N", "N", "Al", "N", "Al", "Al", "Al", "N", "N", "N", "N", "Al", "Al", "N", "Al", "Al", "Al", "N", "Al", "N", "Al", "N", "Al", "N", "Al", "N", "Al", "N", "Al", "N", "Al", "N", "Al", "N", "Al", "N", "Al", "N", "Al", "N", "Al", "N", "Al", "N", "Al", "N", "Al", "N", "Al", "N", "Al", "N", "Al", "N", "Al", "N", "Al", "N", "Al", "N", "Al", "N", "Al", "N", "Al", "N", "Al", "N", "Al", "N", "Al", "N", "Al", "N", "Al", "N", "Al", "N", "Al", "N", "Al", "N", "Al", "N", "Al", "N", "Al", "N", "Al", "N", "Al", "N", "Al", "N", "Al", "N", "Al", "Al", "N", "Al", "Al", "N", "N", "N", "N", "Al", "Al", "Al", "Al", "N", "N", "N", "Al", "N", "N", "N", "Al", "Al", "N", "Al", "Al", "N", "Al", "Al", "N", "N", "N", "Al", "P", "Ni", "Ni", "Ni", "P", "Ni", "P", "Ni", "Ni", "Ni", "Ni", "Ni", "P", "P", "P", "Ni", "Ni", "Ni", "Ni", "Ni", "Ni", "P", "P", "P", "Ni", "Ni", "Ni", "Ni", "Ni", "Ni", "Ni", "Ni", "Ni", "P", "P", "P", "Ni", "Ni", "Ni", "P", "P", "P", "Ni", "Ni", "Ni", "Ni", "Ni", "Ni", "P", "P", "P", "Ni", "Ni", "Ni", "Ni", "Ni", "Ni", "Ni", "Ni", "Ni", "P", "P", "P", "Ni", "Ni", "Ni"], "cartesian_positions_angstrom": [[-8.731, 4.999, -16.54], [-2.476, 1.83, -16.532], [-5.352, 3.463, -16.419], [-6.484, 5.373, -16.488], [-2.965, 4.154, -16.227], [-0.051, 2.411, -16.28], [1.697, 5.059, -15.329], [-1.456, 6.649, -15.277], [-4.298, 8.34, -15.187], [-0.754, 4.237, -14.871], [-3.711, 6.164, -14.7], [-7.437, 7.894, -14.526], [-8.319, 5.869, -14.556], [-1.991, 2.49, -14.531], [-4.761, 4.195, -14.386], [-5.837, 6.466, -14.355], [-2.476, 4.757, -13.616], [-6.774, 4.645, -13.501], [-0.004, 5.668, -13.428], [-0.848, 0.89, -13.297], [0.068, 3.042, -13.166], [-5.882, 8.768, -13.165], [-2.64, 7.279, -13.006], [-3.539, 2.822, -12.898], [-3.062, 5.106, -11.239], [-3.14, 3.144, -11.207], [-6.194, 8.146, -11.228], [0.013, 3.097, -11.157], [0.004, 4.944, -11.156], [-6.253, 4.841, -11.167], [-3.074, 7.944, -11.136], [3.074, 5.009, -11.069], [-7.726, 7.488, -10.384], [-4.691, 5.544, -10.39], [-4.693, 7.444, -10.389], [-1.533, 2.512, -10.33], [-7.746, 5.592, -10.317], [-1.53, 5.563, -10.26], [1.52, 5.61, -10.249], [-1.556, 7.441, -10.25], [-4.662, 8.045, -8.553], [1.559, 3.08, -8.54], [-4.656, 4.988, -8.538], [-1.564, 3.082, -8.522], [-7.763, 4.975, -8.517], [-1.552, 4.968, -8.481], [1.541, 4.973, -8.48], [-4.643, 3.094, -8.495], [-6.207, 5.566, -7.636], [-3.114, 5.579, -7.63], [0.005, 0.594, -7.622], [0.007, 2.493, -7.638], [-6.212, 7.471, -7.638], [-0.005, 5.569, -7.596], [-3.114, 7.478, -7.63], [-3.1, 2.493, -7.603], [-3.11, 4.991, -5.827], [-3.104, 3.093, -5.822], [-0.001, 4.979, -5.812], [0.0, 3.082, -5.836], [-6.21, 4.988, -5.831], [-3.108, 8.061, -5.834], [0.002, 0.011, -5.825], [-6.211, 8.058, -5.837], [-4.659, 2.501, -4.931], [-1.553, 5.576, -4.931], [-1.553, 2.501, -4.931], [1.553, 5.576, -4.931], [-4.659, 7.475, -4.931], [-4.659, 5.576, -4.931], [1.553, 2.501, -4.931], [-7.765, 5.576, -4.931], [-1.553, 4.988, -3.138], [-1.553, 3.089, -3.138], [1.553, 4.988, -3.138], [1.553, 3.089, -3.138], [-4.659, 4.988, -3.138], [-4.659, 3.089, -3.138], [-7.765, 4.988, -3.138], [-4.659, 8.062, -3.138], [-3.106, 2.501, -2.242], [0.0, 5.576, -2.242], [0.0, 2.501, -2.242], [0.0, 0.602, -2.242], [-3.106, 7.475, -2.242], [-3.106, 5.576, -2.242], [-6.212, 7.475, -2.242], [-6.212, 5.576, -2.242], [0.0, 4.988, -0.448], [0.0, 3.089, -0.448], [0.0, 0.014, -0.448], [-6.212, 8.062, -0.448], [-3.106, 4.988, -0.448], [-3.106, 3.089, -0.448], [-6.212, 4.988, -0.448], [-3.106, 8.062, -0.448], [-1.553, 2.501, 0.448], [1.553, 5.576, 0.448], [1.553, 2.501, 0.448], [-7.765, 5.576, 0.448], [-4.659, 2.501, 0.448], [-1.553, 5.576, 0.448], [-4.659, 7.475, 0.448], [-4.659, 5.576, 0.448], [1.553, 4.988, 2.242], [1.553, 3.089, 2.242], [-7.765, 4.988, 2.242], [-4.659, 8.062, 2.242], [-1.553, 4.988, 2.242], [-1.553, 3.089, 2.242], [-4.659, 4.988, 2.242], [-4.659, 3.089, 2.242], [0.0, 2.501, 3.138], [0.0, 0.602, 3.138], [-6.212, 7.475, 3.138], [-6.212, 5.576, 3.138], [-3.106, 2.501, 3.138], [0.0, 5.576, 3.138], [-3.106, 7.475, 3.138], [-3.106, 5.576, 3.138], [0.0, 0.014, 4.931], [-6.212, 8.062, 4.931], [-6.212, 4.988, 4.931], [-3.106, 8.062, 4.931], [0.0, 4.988, 4.931], [0.0, 3.089, 4.931], [-3.106, 4.988, 4.931], [-3.106, 3.089, 4.931], [1.552, 2.492, 5.813], [-7.765, 5.568, 5.837], [-4.657, 7.471, 5.826], [-4.658, 5.57, 5.838], [-1.556, 2.503, 5.828], [1.555, 5.579, 5.823], [-4.657, 2.5, 5.832], [-1.555, 5.574, 5.835], [1.559, 4.978, 7.605], [-1.56, 4.988, 7.632], [1.548, 3.08, 7.598], [-4.658, 4.982, 7.64], [-7.757, 4.978, 7.639], [-4.653, 8.051, 7.624], [-1.56, 3.089, 7.632], [-4.653, 3.077, 7.639], [0.016, 5.577, 8.498], [-6.223, 7.457, 8.482], [0.002, 2.478, 8.483], [-3.103, 7.459, 8.52], [-3.102, 2.498, 8.541], [-0.01, 0.592, 8.525], [-3.108, 5.555, 8.556], [-6.205, 5.563, 8.542], [-0.001, 4.949, 10.254], [-6.244, 8.091, 10.252], [0.024, 3.071, 10.263], [-3.085, 8.073, 10.322], [-6.191, 9.968, 10.333], [-3.139, 4.951, 10.392], [-3.136, 3.051, 10.394], [-6.173, 4.996, 10.387], [-4.689, 7.49, 11.074], [-1.519, 5.451, 11.141], [-1.593, 7.321, 11.173], [-7.759, 7.425, 11.159], [-7.75, 5.578, 11.161], [-4.64, 5.654, 11.231], [1.521, 5.624, 11.214], [-1.508, 2.614, 11.244], [1.121, 5.291, 12.904], [-1.087, 4.775, 13.011], [-4.33, 6.266, 13.171], [-7.695, 5.512, 13.169], [-5.504, 8.333, 13.305], [1.55, 3.164, 13.433], [-2.115, 7.111, 13.508], [-0.92, 2.251, 13.623], [-4.284, 3.959, 14.362], [-0.101, 6.66, 14.395], [2.67, 4.956, 14.538], [-3.659, 8.335, 14.566], [-5.883, 5.386, 14.531], [-2.157, 3.655, 14.706], [0.803, 1.728, 14.878], [-2.739, 5.828, 15.194], [0.099, 4.136, 15.287], [-6.065, 7.521, 15.336], [-7.82, 4.867, 16.291], [-1.412, 1.635, 16.238], [-4.929, 2.857, 16.496], [-0.693, 5.918, 16.428], [2.183, 4.286, 16.538], [-4.07, 7.452, 16.546], [1.094, 2.415, 16.89], [-5.231, 5.559, 16.719], [-1.945, 4.138, 16.888], [-0.127, 0.48, 18.185], [-6.472, 3.747, 18.211], [-3.115, 2.133, 18.148], [-5.912, 7.816, 18.155], [-2.97, 6.172, 18.18], [0.363, 4.581, 18.224], [-7.106, 5.873, 18.136], [-4.015, 4.176, 18.055], [-0.846, 2.637, 18.154], [1.086, 2.394, 19.393], [-5.206, 5.627, 19.366], [-2.068, 4.081, 19.4], [2.166, 4.246, 19.771], [-4.102, 7.466, 19.782], [-0.956, 5.915, 19.727], [-7.682, 4.957, 20.166], [-4.58, 3.268, 20.097], [-1.426, 1.69, 20.149], [-6.13, 7.44, 20.994], [-3.032, 5.75, 21.064], [0.126, 4.173, 21.012], [0.612, 1.756, 21.387], [-5.655, 4.973, 21.375], [-2.509, 3.423, 21.431], [2.64, 4.875, 21.767], [-3.653, 8.109, 21.792], [-0.514, 6.561, 21.759], [1.428, 2.955, 22.974], [-4.917, 6.223, 22.946], [-1.561, 4.609, 23.011], [-7.464, 5.318, 23.011], [-4.526, 3.672, 22.981], [-1.189, 2.084, 22.943], [-5.552, 8.348, 23.023], [-2.463, 6.649, 23.103], [0.707, 5.112, 23.005], [2.646, 4.883, 24.269], [-3.676, 8.027, 24.438], [-0.393, 6.606, 24.269]]}}, {"contact_face": "(10-10)", "contact_strains_percent": [7.0, -1.1], "area_angstrom2": 61.8, "formula": "Al72N72Ni60P30", "electron_barrier_eV": 2.8, "hole_barrier_eV": 2.8, "interface_energy_J_per_m2": 2.01, "k_mesh": [4, 4, 1], "largest_force_eV_per_angstrom": 0.108, "relaxation_settled": true, "thickest_mixed_layer_angstrom": 0.0, "contact_atoms": 90, "contact_atoms_over_3.6_angstrom_from_the_semiconductors": 64, "structure_from_the_learned_potential": {"lattice_angstrom": [[3.106, 4.974, 0.0], [-9.318, 4.974, 0.0], [-3.102, 1.663, 41.121]], "species": ["P", "P", "P", "Ni", "Ni", "Ni", "Ni", "Ni", "Ni", "P", "P", "P", "Ni", "Ni", "Ni", "Ni", "Ni", "Ni", "P", "P", "Ni", "Ni", "Ni", "P", "N", "Al", "N", "N", "Al", "Al", "N", "Al", "N", "Al", "Al", "Al", "N", "N", "Al", "N", "Al", "N", "N", "N", "Al", "Al", "N", "Al", "N", "N", "N", "Al", "N", "Al", "Al", "Al", "Al", "N", "Al", "N", "Al", "N", "Al", "N", "Al", "N", "Al", "N", "Al", "N", "Al", "N", "Al", "N", "Al", "N", "Al", "N", "Al", "N", "Al", "N", "Al", "N", "Al", "N", "Al", "N", "Al", "N", "Al", "N", "Al", "N", "Al", "N", "Al", "N", "Al", "N", "Al", "N", "Al", "N", "Al", "N", "Al", "N", "Al", "N", "Al", "N", "Al", "N", "Al", "N", "Al", "N", "Al", "N", "Al", "N", "Al", "N", "Al", "N", "Al", "N", "Al", "N", "Al", "N", "Al", "N", "Al", "N", "Al", "Al", "Al", "Al", "N", "N", "N", "N", "Al", "N", "Al", "Al", "N", "N", "N", "Al", "N", "Al", "N", "N", "Al", "Al", "Al", "N", "Al", "N", "Al", "Al", "N", "N", "Al", "N", "P", "Ni", "Ni", "Ni", "P", "P", "Ni", "Ni", "Ni", "Ni", "Ni", "Ni", "P", "P", "P", "Ni", "Ni", "Ni", "Ni", "Ni", "Ni", "P", "P", "P", "Ni", "Ni", "Ni", "Ni", "Ni", "Ni", "Ni", "Ni", "Ni", "P", "P", "P", "Ni", "Ni", "Ni", "P", "P", "P", "Ni", "Ni", "Ni", "Ni", "Ni", "Ni", "P", "P", "P", "Ni", "Ni", "Ni", "Ni", "Ni", "Ni", "Ni", "Ni", "Ni", "P", "P", "P", "Ni", "Ni", "Ni"], "cartesian_positions_angstrom": [[-6.824, 9.005, -16.561], [-0.667, 5.839, -16.478], [-3.943, 7.392, -16.444], [-2.931, 5.419, -16.375], [-6.369, 6.68, -16.231], [0.03, 3.414, -16.217], [1.361, 5.733, -15.407], [-4.71, 9.138, -15.249], [-1.929, 7.418, -15.117], [0.851, 1.628, -14.881], [-5.56, 4.638, -14.636], [-1.874, 2.917, -14.492], [-7.24, 8.328, -14.545], [-1.037, 4.987, -14.49], [-4.524, 6.584, -14.458], [-3.46, 4.334, -14.12], [-6.808, 6.044, -13.53], [0.018, 0.209, -13.496], [0.911, 4.989, -13.378], [-2.552, 6.224, -13.346], [-0.014, 2.826, -13.189], [-3.509, 8.365, -13.073], [-3.358, 1.973, -13.006], [-5.758, 7.972, -12.891], [-3.13, 3.029, -11.279], [-3.102, 4.905, -11.251], [-0.015, 3.087, -11.18], [-6.158, 8.11, -11.175], [-6.242, 5.006, -11.161], [0.005, 0.109, -11.143], [-3.131, 8.149, -11.118], [0.007, 4.95, -11.1], [-4.64, 5.588, -10.385], [-1.571, 7.452, -10.378], [-1.581, 2.498, -10.354], [1.535, 2.531, -10.325], [-1.58, 5.542, -10.323], [-7.761, 5.633, -10.281], [-4.606, 7.468, -10.27], [1.553, 5.576, -10.258], [-4.654, 4.968, -8.537], [-4.661, 3.075, -8.557], [-1.563, 3.08, -8.539], [1.562, 3.096, -8.526], [-1.565, 4.971, -8.503], [-7.762, 4.99, -8.486], [-4.664, 8.064, -8.504], [1.556, 4.989, -8.467], [-6.198, 5.572, -7.634], [-3.116, 5.573, -7.634], [-0.013, 5.57, -7.619], [-3.114, 2.498, -7.632], [0.007, 0.608, -7.609], [-0.005, 2.508, -7.627], [-3.098, 7.473, -7.622], [-6.212, 7.471, -7.612], [-3.108, 4.986, -5.828], [-3.107, 3.088, -5.84], [-0.003, 4.987, -5.819], [0.0, 3.09, -5.836], [-6.207, 4.986, -5.825], [-3.104, 8.061, -5.836], [0.002, 0.014, -5.815], [-6.213, 8.062, -5.83], [-4.659, 2.501, -4.931], [-1.553, 5.576, -4.931], [-1.553, 2.501, -4.931], [1.553, 5.576, -4.931], [-4.659, 7.475, -4.931], [-4.659, 5.576, -4.931], [1.553, 2.501, -4.931], [-7.765, 5.576, -4.931], [-1.553, 4.988, -3.138], [-1.553, 3.089, -3.138], [1.553, 4.988, -3.138], [1.553, 3.089, -3.138], [-4.659, 4.988, -3.138], [-4.659, 3.089, -3.138], [-7.765, 4.988, -3.138], [-4.659, 8.062, -3.138], [-3.106, 2.501, -2.242], [0.0, 5.576, -2.242], [0.0, 2.501, -2.242], [0.0, 0.602, -2.242], [-3.106, 7.475, -2.242], [-3.106, 5.576, -2.242], [-6.212, 7.475, -2.242], [-6.212, 5.576, -2.242], [0.0, 4.988, -0.448], [0.0, 3.089, -0.448], [0.0, 0.014, -0.448], [-6.212, 8.062, -0.448], [-3.106, 4.988, -0.448], [-3.106, 3.089, -0.448], [-6.212, 4.988, -0.448], [-3.106, 8.062, -0.448], [-1.553, 2.501, 0.448], [1.553, 5.576, 0.448], [1.553, 2.501, 0.448], [-7.765, 5.576, 0.448], [-4.659, 2.501, 0.448], [-1.553, 5.576, 0.448], [-4.659, 7.475, 0.448], [-4.659, 5.576, 0.448], [1.553, 4.988, 2.242], [1.553, 3.089, 2.242], [-7.765, 4.988, 2.242], [-4.659, 8.062, 2.242], [-1.553, 4.988, 2.242], [-1.553, 3.089, 2.242], [-4.659, 4.988, 2.242], [-4.659, 3.089, 2.242], [0.0, 2.501, 3.138], [0.0, 0.602, 3.138], [-6.212, 7.475, 3.138], [-6.212, 5.576, 3.138], [-3.106, 2.501, 3.138], [0.0, 5.576, 3.138], [-3.106, 7.475, 3.138], [-3.106, 5.576, 3.138], [0.0, 0.014, 4.931], [-6.212, 8.062, 4.931], [-6.212, 4.988, 4.931], [-3.106, 8.062, 4.931], [0.0, 4.988, 4.931], [0.0, 3.089, 4.931], [-3.106, 4.988, 4.931], [-3.106, 3.089, 4.931], [1.555, 2.502, 5.815], [-7.766, 5.576, 5.83], [-4.654, 7.474, 5.825], [-4.657, 5.576, 5.835], [-1.556, 2.501, 5.819], [1.553, 5.578, 5.835], [-4.661, 2.501, 5.828], [-1.555, 5.576, 5.839], [-7.763, 4.987, 7.612], [-4.649, 4.989, 7.621], [1.55, 4.997, 7.627], [-1.559, 4.987, 7.632], [1.562, 3.098, 7.608], [-1.564, 3.086, 7.619], [-4.667, 3.088, 7.634], [-4.642, 8.061, 7.634], [0.005, 2.505, 8.467], [-6.215, 5.581, 8.503], [-6.206, 7.48, 8.486], [-3.115, 2.488, 8.504], [0.011, 0.612, 8.525], [-0.008, 5.57, 8.538], [-3.106, 5.565, 8.556], [-3.098, 7.458, 8.537], [0.005, 3.093, 10.257], [-6.156, 4.986, 10.268], [-6.204, 8.124, 10.281], [-3.129, 3.059, 10.323], [3.091, 5.022, 10.324], [-0.024, 4.99, 10.354], [-3.121, 4.969, 10.377], [-3.084, 8.079, 10.384], [-1.542, 2.468, 11.1], [-4.681, 5.666, 11.117], [1.562, 2.6, 11.142], [-4.685, 7.498, 11.16], [-7.709, 5.628, 11.173], [1.542, 5.579, 11.182], [-1.546, 7.396, 11.25], [-1.574, 5.52, 11.278], [-7.3, 5.49, 12.887], [-1.802, 4.462, 13.002], [-5.055, 5.885, 13.072], [1.56, 5.316, 13.192], [-4.095, 3.746, 13.351], [-0.627, 2.508, 13.376], [1.585, 2.699, 13.494], [-5.241, 8.537, 13.53], [-1.897, 6.824, 14.113], [-6.062, 4.105, 14.467], [-2.579, 2.502, 14.483], [0.543, 0.87, 14.547], [-0.311, 5.406, 14.48], [-3.995, 7.133, 14.638], [2.419, 4.119, 14.883], [-3.471, 4.942, 15.123], [-6.245, 6.662, 15.253], [-0.18, 3.248, 15.406], [1.59, 5.901, 16.208], [-4.79, 9.182, 16.247], [-4.483, 2.941, 16.363], [-5.482, 4.918, 16.458], [-2.211, 3.36, 16.467], [-8.368, 6.524, 16.562], [-1.034, 5.252, 16.634], [-4.208, 6.718, 16.818], [2.041, 3.421, 16.884], [-3.302, 4.63, 18.087], [-6.56, 6.248, 18.184], [-0.318, 2.973, 18.099], [-2.886, 2.069, 18.111], [-6.17, 3.732, 18.155], [0.113, 0.387, 18.196], [-2.2, 6.632, 18.01], [-5.349, 8.186, 18.162], [0.869, 4.912, 18.099], [-1.061, 5.148, 19.3], [-4.139, 6.736, 19.377], [2.024, 3.436, 19.406], [-2.156, 3.296, 19.709], [-5.273, 4.919, 19.743], [0.936, 1.587, 19.777], [-1.674, 7.518, 20.084], [-4.799, 9.088, 20.181], [1.423, 5.799, 20.132], [-3.216, 4.992, 20.979], [-6.342, 6.654, 21.044], [-0.167, 3.299, 20.941], [-0.632, 5.759, 21.327], [-3.669, 7.418, 21.384], [2.492, 4.061, 21.424], [-2.642, 2.625, 21.707], [-5.702, 4.31, 21.787], [0.504, 0.918, 21.776], [-1.87, 7.122, 23.017], [-4.843, 8.763, 23.012], [1.197, 5.418, 22.943], [-1.433, 4.542, 22.912], [-4.437, 6.214, 22.987], [1.568, 2.888, 22.993], [-3.791, 4.089, 23.015], [-6.859, 5.791, 23.101], [-0.704, 2.383, 22.967], [-2.627, 2.596, 24.236], [-5.698, 4.42, 24.473], [0.441, 0.903, 24.311]]}, "structure_relaxed_in_r2scan": {"lattice_angstrom": [[3.106, 4.974, 0.0], [-9.318, 4.974, 0.0], [-3.103, 1.697, 41.071]], "species": ["P", "P", "P", "Ni", "Ni", "Ni", "Ni", "Ni", "Ni", "P", "P", "P", "Ni", "Ni", "Ni", "Ni", "Ni", "Ni", "P", "P", "Ni", "Ni", "Ni", "P", "N", "Al", "N", "N", "Al", "Al", "N", "Al", "N", "Al", "Al", "Al", "N", "N", "Al", "N", "Al", "N", "N", "N", "Al", "Al", "N", "Al", "N", "N", "N", "Al", "N", "Al", "Al", "Al", "Al", "N", "Al", "N", "Al", "N", "Al", "N", "Al", "N", "Al", "N", "Al", "N", "Al", "N", "Al", "N", "Al", "N", "Al", "N", "Al", "N", "Al", "N", "Al", "N", "Al", "N", "Al", "N", "Al", "N", "Al", "N", "Al", "N", "Al", "N", "Al", "N", "Al", "N", "Al", "N", "Al", "N", "Al", "N", "Al", "N", "Al", "N", "Al", "N", "Al", "N", "Al", "N", "Al", "N", "Al", "N", "Al", "N", "Al", "N", "Al", "N", "Al", "N", "Al", "N", "Al", "N", "Al", "N", "Al", "N", "Al", "Al", "Al", "Al", "N", "N", "N", "N", "Al", "N", "Al", "Al", "N", "N", "N", "Al", "N", "Al", "N", "N", "Al", "Al", "Al", "N", "Al", "N", "Al", "Al", "N", "N", "Al", "N", "P", "Ni", "Ni", "Ni", "P", "P", "Ni", "Ni", "Ni", "Ni", "Ni", "Ni", "P", "P", "P", "Ni", "Ni", "Ni", "Ni", "Ni", "Ni", "P", "P", "P", "Ni", "Ni", "Ni", "Ni", "Ni", "Ni", "Ni", "Ni", "Ni", "P", "P", "P", "Ni", "Ni", "Ni", "P", "P", "P", "Ni", "Ni", "Ni", "Ni", "Ni", "Ni", "P", "P", "P", "Ni", "Ni", "Ni", "Ni", "Ni", "Ni", "Ni", "Ni", "Ni", "P", "P", "P", "Ni", "Ni", "Ni"], "cartesian_positions_angstrom": [[-6.838, 8.961, -16.522], [-0.642, 5.786, -16.477], [-3.935, 7.326, -16.396], [-2.884, 5.376, -16.403], [-6.376, 6.646, -16.195], [-0.018, 3.368, -16.2], [1.4, 5.725, -15.392], [-4.734, 9.102, -15.262], [-1.909, 7.403, -15.107], [0.822, 1.582, -14.863], [-5.591, 4.62, -14.651], [-1.881, 2.908, -14.522], [-7.313, 8.304, -14.516], [-1.018, 4.966, -14.467], [-4.558, 6.561, -14.406], [-3.472, 4.322, -14.201], [-6.829, 6.019, -13.508], [0.006, 0.165, -13.482], [0.904, 5.008, -13.355], [-2.568, 6.189, -13.351], [-0.064, 2.774, -13.176], [-3.542, 8.353, -13.064], [-3.355, 1.996, -13.019], [-5.778, 7.951, -12.898], [-3.123, 3.06, -11.269], [-3.082, 4.93, -11.238], [-0.018, 3.1, -11.162], [-6.164, 8.122, -11.17], [-6.238, 5.026, -11.178], [0.01, 0.118, -11.146], [-3.119, 8.169, -11.117], [0.018, 4.952, -11.093], [-4.633, 5.606, -10.38], [-1.562, 7.476, -10.384], [-1.581, 2.508, -10.354], [1.533, 2.536, -10.326], [-1.564, 5.564, -10.311], [-7.756, 5.64, -10.269], [-4.602, 7.487, -10.287], [1.56, 5.589, -10.249], [-4.652, 4.979, -8.548], [-4.657, 3.085, -8.552], [-1.561, 3.089, -8.529], [1.566, 3.104, -8.52], [-1.559, 4.982, -8.508], [-7.758, 4.996, -8.492], [-4.662, 8.071, -8.505], [1.561, 4.997, -8.472], [-6.194, 5.576, -7.63], [-3.114, 5.579, -7.634], [-0.008, 5.576, -7.614], [-3.111, 2.503, -7.634], [0.012, 0.613, -7.604], [-0.002, 2.513, -7.631], [-3.096, 7.479, -7.629], [-6.21, 7.475, -7.617], [-3.108, 4.988, -5.832], [-3.108, 3.09, -5.835], [-0.003, 4.988, -5.821], [0.0, 3.091, -5.832], [-6.207, 4.987, -5.828], [-3.104, 8.062, -5.834], [0.002, 0.015, -5.816], [-6.212, 8.062, -5.827], [-4.659, 2.501, -4.931], [-1.553, 5.576, -4.931], [-1.553, 2.501, -4.931], [1.553, 5.576, -4.931], [-4.659, 7.475, -4.931], [-4.659, 5.576, -4.931], [1.553, 2.501, -4.931], [-7.765, 5.576, -4.931], [-1.553, 4.988, -3.138], [-1.553, 3.089, -3.138], [1.553, 4.988, -3.138], [1.553, 3.089, -3.138], [-4.659, 4.988, -3.138], [-4.659, 3.089, -3.138], [-7.765, 4.988, -3.138], [-4.659, 8.062, -3.138], [-3.106, 2.501, -2.242], [0.0, 5.576, -2.242], [0.0, 2.501, -2.242], [0.0, 0.602, -2.242], [-3.106, 7.475, -2.242], [-3.106, 5.576, -2.242], [-6.212, 7.475, -2.242], [-6.212, 5.576, -2.242], [0.0, 4.988, -0.448], [0.0, 3.089, -0.448], [0.0, 0.014, -0.448], [-6.212, 8.062, -0.448], [-3.106, 4.988, -0.448], [-3.106, 3.089, -0.448], [-6.212, 4.988, -0.448], [-3.106, 8.062, -0.448], [-1.553, 2.501, 0.448], [1.553, 5.576, 0.448], [1.553, 2.501, 0.448], [-7.765, 5.576, 0.448], [-4.659, 2.501, 0.448], [-1.553, 5.576, 0.448], [-4.659, 7.475, 0.448], [-4.659, 5.576, 0.448], [1.553, 4.988, 2.242], [1.553, 3.089, 2.242], [-7.765, 4.988, 2.242], [-4.659, 8.062, 2.242], [-1.553, 4.988, 2.242], [-1.553, 3.089, 2.242], [-4.659, 4.988, 2.242], [-4.659, 3.089, 2.242], [0.0, 2.501, 3.138], [0.0, 0.602, 3.138], [-6.212, 7.475, 3.138], [-6.212, 5.576, 3.138], [-3.106, 2.501, 3.138], [0.0, 5.576, 3.138], [-3.106, 7.475, 3.138], [-3.106, 5.576, 3.138], [0.0, 0.014, 4.931], [-6.212, 8.062, 4.931], [-6.212, 4.988, 4.931], [-3.106, 8.062, 4.931], [0.0, 4.988, 4.931], [0.0, 3.089, 4.931], [-3.106, 4.988, 4.931], [-3.106, 3.089, 4.931], [1.555, 2.503, 5.818], [-7.765, 5.576, 5.828], [-4.654, 7.475, 5.83], [-4.657, 5.576, 5.835], [-1.556, 2.502, 5.822], [1.553, 5.578, 5.833], [-4.661, 2.503, 5.833], [-1.555, 5.577, 5.836], [-7.762, 4.991, 7.619], [-4.649, 4.995, 7.631], [1.552, 5.002, 7.632], [-1.558, 4.993, 7.636], [1.565, 3.102, 7.606], [-1.561, 3.092, 7.616], [-4.666, 3.095, 7.637], [-4.64, 8.065, 7.633], [0.009, 2.513, 8.474], [-6.214, 5.587, 8.509], [-6.204, 7.487, 8.495], [-3.112, 2.498, 8.512], [0.014, 0.62, 8.523], [-0.007, 5.579, 8.532], [-3.103, 5.575, 8.555], [-3.099, 7.469, 8.552], [0.009, 3.108, 10.252], [-6.153, 5.007, 10.292], [-6.202, 8.132, 10.273], [-3.116, 3.082, 10.317], [3.088, 5.028, 10.33], [-0.026, 5.0, 10.358], [-3.114, 4.994, 10.389], [-3.079, 8.098, 10.385], [-1.533, 2.472, 11.099], [-4.671, 5.69, 11.124], [1.564, 2.611, 11.151], [-4.684, 7.521, 11.184], [-7.715, 5.641, 11.177], [1.538, 5.593, 11.165], [-1.528, 7.423, 11.245], [-1.568, 5.553, 11.271], [-7.327, 5.478, 12.906], [-1.804, 4.496, 13.022], [-5.091, 5.882, 13.073], [1.499, 5.279, 13.179], [-4.116, 3.725, 13.361], [-0.643, 2.533, 13.36], [1.568, 2.667, 13.488], [-5.268, 8.523, 13.521], [-1.917, 6.828, 14.19], [-6.104, 4.097, 14.431], [-2.567, 2.498, 14.472], [0.463, 0.858, 14.53], [-0.324, 5.412, 14.518], [-4.031, 7.13, 14.666], [2.377, 4.088, 14.872], [-3.46, 4.945, 15.118], [-6.276, 6.644, 15.276], [-0.146, 3.258, 15.394], [1.541, 5.876, 16.205], [-4.805, 9.161, 16.226], [-4.446, 2.915, 16.392], [-5.48, 4.875, 16.421], [-2.192, 3.329, 16.476], [-8.389, 6.5, 16.535], [-1.027, 5.215, 16.677], [-4.24, 6.67, 16.839], [2.026, 3.394, 16.876], [-3.302, 4.605, 18.098], [-6.575, 6.217, 18.206], [-0.315, 2.947, 18.124], [-2.894, 2.046, 18.123], [-6.193, 3.696, 18.126], [0.104, 0.361, 18.165], [-2.212, 6.605, 18.007], [-5.37, 8.159, 18.135], [0.87, 4.894, 18.101], [-1.055, 5.129, 19.296], [-4.142, 6.721, 19.353], [2.014, 3.419, 19.396], [-2.145, 3.279, 19.701], [-5.268, 4.9, 19.704], [0.934, 1.561, 19.759], [-1.662, 7.514, 20.06], [-4.8, 9.098, 20.144], [1.462, 5.82, 20.098], [-3.185, 5.004, 20.962], [-6.313, 6.67, 21.037], [-0.15, 3.314, 20.96], [-0.627, 5.735, 21.318], [-3.67, 7.418, 21.351], [2.483, 4.044, 21.413], [-2.642, 2.607, 21.69], [-5.694, 4.302, 21.745], [0.485, 0.904, 21.76], [-1.866, 7.107, 22.949], [-4.828, 8.748, 22.966], [1.179, 5.394, 22.895], [-1.449, 4.524, 22.914], [-4.436, 6.197, 22.935], [1.546, 2.86, 22.987], [-3.789, 4.077, 22.977], [-6.869, 5.778, 23.057], [-0.718, 2.364, 22.97], [-2.636, 2.581, 24.209], [-5.687, 4.397, 24.388], [0.418, 0.866, 24.255]]}}], "notes_on_the_results": {"notes": ["the search could add or remove atoms at the chemical potentials given, as if from a reservoir, and the interface energy includes what that gained; had the two crystals been their only source, with pure elements left over, the same cells would give 2.10 J/m², or less if those elements reacted in turn"]}, "run_times": ["structure search with the learned potential PET-MAD, 4 runs (112 to 234 atoms): 448 to 1,200 s each on 16 vCPUs (AMD EPYC, Intel Xeon).", "r²SCAN relaxation in our DFT code, 4 runs (112 to 234 atoms): 261 to 355 s each on 16 vCPUs (Intel Xeon).", "r²SCAN single point in our DFT code (112 atoms): 882 s on 16 vCPUs (Intel Xeon).", "r²SCAN single point in our DFT code, 3 runs (217 to 234 atoms): 219 to 942 s each on 16 vCPUs (Intel Xeon)."]}